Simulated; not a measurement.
{"formula": "La2MnN3", "space_group": "Immm", "property": "band gap and magnetic moments under pressure", "method": {"name": "r²SCAN, from cells of slightly less and more volume with the shape and atoms relaxed, at 0 K", "program": "dft", "known_error": "In our tests of r²SCAN on nine mostly stiff crystals without moments, the gap's dE/d ln V was on average 1.0 eV from the measured one and its dE/dP 7 meV per GPa, though a soft crystal's error per GPa can be many times that, and those tests say nothing of a magnet's slopes."}, "notes": ["The remaining notes are on the crystal's structure and ground state.", "r²SCAN can choose the wrong magnetic order, or give one to a crystal that really has none."], "caution": "The crystal's structure or ground state is in some doubt; see the notes after the results.", "structure": {"cell": {"a": 3.624, "b": 3.911, "c": 12.909}, "sites": [["La", "4i", 0, 0, 0.3507], ["Mn", "2a", 0, 0, 0], ["N", "2d", 0.5, 0, 0.5], ["N", "4i", 0, 0, 0.1571]], "relaxed_in": "r²SCAN", "starting_structure": "a guess, made by putting other elements into another crystal's structure, and relaxing or resizing it with learned potentials"}, "values": {"gap_slope_with_pressure_meV_per_GPa": -12.1, "gap_slope_with_log_volume_eV": 1.77, "least_direct_gap_slope_with_log_volume_eV": 1.93, "log_moment_slope_with_log_volume": 0.45, "hydrostatic_bulk_modulus_GPa": 147}, "ground_state": {"method": "r²SCAN", "program": "dft", "energy_above_hull_meV_per_atom": 0, "band_gap_eV": 0.17, "magnetic_order": "antiferromagnetic"}, "notes_on_the_results": {"notes": ["With 1% less and more volume (steps of 0.01 in ln V), and the shape and atoms relaxed, in the same magnetic order, the pressure changes by +1.50 and −1.44 GPa, which is a bulk modulus of 147 GPa. Each 1% of volume changes a by 0.44%, b by 0.28% and c by 0.28%.", "The r²SCAN gap changes by −18 meV when squeezed and by +18 meV when stretched, so dE/d ln V is 1.77 eV and dE/dP is −12.1 meV per GPa.", "The least direct gap changes by −20 meV when squeezed and by +19 meV when stretched, so its dE/d ln V is 1.93 eV and its dE/dP is −13.1 meV per GPa.", "The integral of the spin density's size, which is 0.65 μB per atom, changes by −0.46% when squeezed and by +0.45% when stretched, so d ln m/d ln V is 0.45.", "The remaining notes are on the crystal's structure and ground state.", "Learned potentials relaxed some other structures of this formula and put them higher, and DFT didn't calculate them, so one may still be lower.", "Calculated moments can open a gap as narrow as this crystal's in one that is really a metal, as r²SCAN's do in TaSe₂, though a real gap may also be wider."]}, "run_times": {"this_property": ["r²SCAN relaxation in a fixed cell, 7 runs (12 atoms, 200 k-points, spin-polarised): from 11 s (1 step) to 30 s (3 steps) on 16 vCPUs (AMD EPYC), summing to 2.4 min.", "r²SCAN single point with band energies, 3 runs (12 atoms, 200 k-points, bands at 201 k-points, spin-polarised): 23 to 43 s each on 16 vCPUs (AMD EPYC), summing to 93 s.", "Together these used 63 vCPU-minutes."]}}